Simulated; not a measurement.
{"material": "amorphous Y₁O₁.₀₉N₀.₂₇ on Si", "family": "amorphous insulators on silicon, germanium and other cubic channels", "design": {"channel": "Si", "host": "Y", "guest": null, "share": 0.2, "nitrogen": 0.2}, "what": "one periodic stack of amorphous Y₁O₁.₀₉N₀.₂₇ and Si(001), with two interfaces", "formula": "Y48N16O64Si88", "method": "A stack is periodic, with two abrupt interfaces on Si(001), and has no native oxide, interlayer or hydrogen. No fixed charge is added. The insulator has just enough extra anions to take the electrons of the faces' cut bonds. The insulator was melted and quenched between the faces by the learned potential PET-MAD, with every mass set to 25 u, under restraints that keep the channel whole, its back bonds free of anions, the anions apart and the film unpolarised. Then r²SCAN relaxed it for up to about eight steps at one k-point, with the channel's inner planes held, and lined up the two sides by the potentials at their atoms. The insulator's edges are medians over 5 cells of the glass alone, which PET-MAD quenched and r²SCAN relaxed. They are from PBE0 with 1/ε∞ of exact exchange, in one snapshot of PET-MAD's zero-point and 300 K vibrations. The channel's edges are HSE06's at r²SCAN's lattice, with the valence edge raised as spin–orbit coupling raises r²SCAN's. The code is our DFT code, but for the channel's lattice and spin–orbit shift and the glass's ε∞, which are VASP's. VASP is version 6.6.1, in our patched build r9 for the channel, and its unpatched build for the permittivity. Stacks and cells of the glass are tested by their structures, with limits of our own, and those that fail are left out of the means. A stack fails if no chain of bonds leads through its insulator, if it holds a molecule of N₂, or if it partly crystallised. A cell of the glass fails for either of the last two reasons, and also counts as partly crystallised if neighbouring cations' bond-order vectors q₆ overlap by over 0.5 on average. One with a bond between two anions is also run in r²SCAN on 2×2×2 k-points, and fails unless it has a gap of at least 0.5 eV there. Any that fail several tests are counted under only one. The method's own check against measurements was made without these tests. In 1 of the 8 stacks that count, the potential bends inside the channel as if that had lost electrons to the film.", "check_against_measurements": {"summary": "This method failed its check, against internal photoemission from one group on 12 channels and photoemission from seven groups on silicon. Between channels, a change in the insulator's conduction edge over the channel's valence edge was 0.68 eV off (root mean square), where 0.5 was allowed and predicting no change gives 0.70. A change of insulator was 0.69 eV off for electrons, against 0.64, and 0.87 for holes, against 0.92. Without silica, both were about twice as far off as predicting no change. Against internal photoemission, the conduction edges of insulators other than silica lay 0.5 eV too low on silicon, on average, and 0.5 eV too high on germanium. Barriers for holes were 0.7 eV too high on average, and Al₂O₃'s and HfO₂'s on silicon 0.9 to 2.3 eV too high. Nine of the alloy channels weren't compared, SiGe among them. The channel's gap, which the barrier for electrons subtracts, is unchecked, as are the density, the permittivity and the bonds.", "properties": {}}, "caveats": ["The potential feels no long-range field, and it sets where the ions near the interface end up, and so the interface's dipole. Melting eight pairs again in r²SCAN moved their mean barriers by up to 0.7 eV, and the standard errors leave that out.", "A stack has a gap if r²SCAN gives it over 0.3 eV at its one k-point. The others are averaged in, and the mean is unsound if they are the majority.", "By our own rule, a cell is partly crystallised if its cations' strongest Bragg peak is over half a perfect crystal's. Glassy ones have 0.15 to 0.4 of it, and some lie between.", "The hybrid's gaps of these glasses can miss those of real films by about 2 eV either way. Silica's is 9.9 eV against a measured 8.9 (Afanas'ev and Stesmans, 2000)."], "against_photoemission": "This very pair wasn't compared. In the check's Y₂O₃ on Si, the insulator's conduction edge over the channel's valence edge is 0.13 eV below the median of 2 series of measurements (whose values span 0.4 eV), and the barrier for holes is 0.14 eV below the median of 2 series of measurements (whose values span 0.8 eV). Nitrogen moves the valence edge, and this design may miss by another amount.", "this_stack": {"electron_barrier_ev": 1.165, "hole_barrier_ev": 1.566, "r2scan_gap_at_one_k_point_ev": 0.42}, "mean_of_all_stacks": {"electron_barrier_ev": 1.19, "hole_barrier_ev": 1.541, "percent_with_a_gap": 87.5}, "stacks_in_the_mean": "8 of 10", "partly_crystallised": false, "strongest_bragg_peak_of_the_cations": 0.321, "mean_atom_of_the_channel_faces": {"bonds_to_insulator_anions": 1.938, "bonds_to_insulator_cations": 0.0, "bonds_along_the_face": 0.0, "share_with_under_four_bonds": 0.062}, "largest_force_left_ev_angstrom": 0.248, "quench_ps": 13.8, "structure_from_learned_potential": {"lattice_angstrom": [[10.88, 0.0, 0.0], [0.0, 10.88, 0.0], [0.0, 0.0, 32.51]], "sites_fractional": [["Si", 0.9766, 0.9659, 0.4147], ["Si", 0.2481, 0.2739, 0.4186], ["Si", 0.9768, 0.4702, 0.4214], ["Si", 0.2795, 0.7633, 0.4213], ["Si", 0.4623, 0.983, 0.4218], ["Si", 0.7712, 0.2547, 0.4132], ["Si", 0.4641, 0.4681, 0.4279], ["Si", 0.7449, 0.7722, 0.4209], ["Si", 0.1188, 0.3814, 0.3744], ["Si", 0.362, 0.1272, 0.3791], ["Si", 0.1298, 0.8626, 0.3781], ["Si", 0.3805, 0.6179, 0.3795], ["Si", 0.6135, 0.3705, 0.382], ["Si", 0.8803, 0.1176, 0.3723], ["Si", 0.6105, 0.8809, 0.3776], ["Si", 0.8628, 0.6208, 0.3829], ["Si", 0.0022, 0.2495, 0.3329], ["Si", 0.2453, 0.9982, 0.3357], ["Si", 0.9952, 0.7419, 0.3372], ["Si", 0.2509, 0.5041, 0.335], ["Si", 0.4966, 0.2456, 0.3368], ["Si", 0.744, 0.9963, 0.3342], ["Si", 0.4983, 0.7461, 0.3355], ["Si", 0.7424, 0.4963, 0.338], ["Si", 0.125, 0.125, 0.2928], ["Si", 0.375, 0.375, 0.2928], ["Si", 0.125, 0.625, 0.2928], ["Si", 0.375, 0.875, 0.2928], ["Si", 0.625, 0.125, 0.2928], ["Si", 0.875, 0.375, 0.2928], ["Si", 0.625, 0.625, 0.2928], ["Si", 0.875, 0.875, 0.2928], ["Si", 0.0, 0.0, 0.251], ["Si", 0.25, 0.25, 0.251], ["Si", 0.0, 0.5, 0.251], ["Si", 0.25, 0.75, 0.251], ["Si", 0.5, 0.0, 0.251], ["Si", 0.75, 0.25, 0.251], ["Si", 0.5, 0.5, 0.251], ["Si", 0.75, 0.75, 0.251], ["Si", 0.125, 0.375, 0.2092], ["Si", 0.375, 0.125, 0.2092], ["Si", 0.125, 0.875, 0.2092], ["Si", 0.375, 0.625, 0.2092], ["Si", 0.625, 0.375, 0.2092], ["Si", 0.875, 0.125, 0.2092], ["Si", 0.625, 0.875, 0.2092], ["Si", 0.875, 0.625, 0.2092], ["Si", 0.0, 0.25, 0.1673], ["Si", 0.25, 0.0, 0.1673], ["Si", 0.0, 0.75, 0.1673], ["Si", 0.25, 0.5, 0.1673], ["Si", 0.5, 0.25, 0.1673], ["Si", 0.75, 0.0, 0.1673], ["Si", 0.5, 0.75, 0.1673], ["Si", 0.75, 0.5, 0.1673], ["Si", 0.125, 0.125, 0.1255], ["Si", 0.375, 0.375, 0.1255], ["Si", 0.125, 0.625, 0.1255], ["Si", 0.375, 0.875, 0.1255], ["Si", 0.625, 0.125, 0.1255], ["Si", 0.875, 0.375, 0.1255], ["Si", 0.625, 0.625, 0.1255], ["Si", 0.875, 0.875, 0.1255], ["Si", 0.9988, 0.0032, 0.0854], ["Si", 0.2537, 0.2501, 0.0843], ["Si", 0.0026, 0.4982, 0.0825], ["Si", 0.2501, 0.7503, 0.0812], ["Si", 0.4943, 0.0051, 0.0828], ["Si", 0.7456, 0.258, 0.082], ["Si", 0.4994, 0.5004, 0.0807], ["Si", 0.7467, 0.752, 0.084], ["Si", 0.1396, 0.3767, 0.0418], ["Si", 0.3669, 0.1267, 0.0387], ["Si", 0.1193, 0.8815, 0.0422], ["Si", 0.3773, 0.6282, 0.0376], ["Si", 0.6242, 0.378, 0.0351], ["Si", 0.882, 0.1362, 0.0447], ["Si", 0.6258, 0.8853, 0.0434], ["Si", 0.8661, 0.6192, 0.0425], ["Si", 0.0283, 0.2339, 0.0019], ["Si", 0.215, 0.0242, 0.9956], ["Si", 0.9594, 0.7793, 0.0056], ["Si", 0.2763, 0.4797, 0.9925], ["Si", 0.4764, 0.2651, 0.9941], ["Si", 0.7745, 0.9987, 0.0039], ["Si", 0.5232, 0.7483, 0.9983], ["Si", 0.7226, 0.5353, 0.9921], ["Y", 0.353, 0.6367, 0.5871], ["O", 0.8937, 0.9719, 0.6285], ["Y", 0.6559, 0.1452, 0.5135], ["O", 0.3738, 0.7122, 0.6481], ["N", 0.2141, 0.5294, 0.9474], ["O", 0.5068, 0.9606, 0.6344], ["O", 0.4997, 0.3345, 0.6679], ["O", 0.185, 0.6295, 0.5444], ["N", 0.7224, 0.7907, 0.7215], ["Y", 0.2406, 0.1587, 0.8274], ["O", 0.2219, 0.323, 0.8734], ["O", 0.7747, 0.4046, 0.6434], ["O", 0.7587, 0.5726, 0.8162], ["Y", 0.3321, 0.6904, 0.9252], ["O", 0.585, 0.5937, 0.682], ["O", 0.6793, 0.9357, 0.5353], ["Y", 0.0057, 0.5309, 0.952], ["Y", 0.9652, 0.1962, 0.4794], ["Y", 0.2001, 0.8217, 0.5143], ["O", 0.343, 0.0415, 0.8728], ["O", 0.9132, 0.6475, 0.6336], ["Y", 0.5238, 0.8603, 0.5008], ["N", 0.4254, 0.1658, 0.7968], ["O", 0.9013, 0.5297, 0.7246], ["O", 0.3943, 0.8634, 0.7245], ["O", 0.2153, 0.692, 0.4606], ["Y", 0.0298, 0.9205, 0.9308], ["O", 0.1657, 0.2111, 0.4557], ["O", 0.5291, 0.5389, 0.5792], ["Y", 0.8334, 0.7628, 0.8359], ["O", 0.0198, 0.7263, 0.9628], ["O", 0.7124, 0.678, 0.8876], ["O", 0.0051, 0.0062, 0.4624], ["O", 0.662, 0.8394, 0.8149], ["Y", 0.7366, 0.961, 0.7564], ["O", 0.0002, 0.2911, 0.6957], ["O", 0.035, 0.4824, 0.4673], ["Y", 0.5143, 0.9779, 0.8351], ["O", 0.8684, 0.2314, 0.8872], ["O", 0.8703, 0.8958, 0.8885], ["Y", 0.219, 0.8639, 0.8451], ["O", 0.9828, 0.3293, 0.9658], ["Y", 0.6622, 0.2504, 0.6882], ["O", 0.5916, 0.9898, 0.8971], ["Y", 0.3532, 0.7178, 0.7708], ["Y", 0.6969, 0.5913, 0.6206], ["O", 0.9779, 0.5014, 0.8862], ["O", 0.1936, 0.0423, 0.7054], ["N", 0.6421, 0.6615, 0.981], ["N", 0.3723, 0.8705, 0.4454], ["Y", 0.5131, 0.2787, 0.5972], ["Y", 0.8534, 0.9045, 0.5019], ["Y", 0.2192, 0.4977, 0.4896], ["Y", 0.6014, 0.2648, 0.8015], ["Y", 0.9754, 0.6269, 0.5701], ["O", 0.2429, 0.3417, 0.5318], ["Y", 0.0762, 0.6201, 0.7487], ["O", 0.1738, 0.9371, 0.6215], ["O", 0.5261, 0.0408, 0.464], ["O", 0.5054, 0.2003, 0.9474], ["Y", 0.5548, 0.6579, 0.8394], ["O", 0.864, 0.8683, 0.429], ["N", 0.4065, 0.7965, 0.8357], ["Y", 0.6888, 0.976, 0.6043], ["O", 0.7626, 0.1776, 0.4561], ["O", 0.7844, 0.6065, 0.5552], ["O", 0.1917, 0.8188, 0.909], ["Y", 0.1809, 0.3309, 0.5951], ["O", 0.6065, 0.3408, 0.8719], ["N", 0.6776, 0.3246, 0.5458], ["O", 0.5912, 0.0883, 0.7271], ["O", 0.0795, 0.0618, 0.8788], ["Y", 0.0282, 0.1054, 0.6705], ["Y", 0.2288, 0.8404, 0.6778], ["Y", 0.6823, 0.1698, 0.9071], ["O", 0.2636, 0.5944, 0.7241], ["O", 0.726, 0.3305, 0.7507], ["Y", 0.9384, 0.3229, 0.7581], ["O", 0.3237, 0.2016, 0.6114], ["Y", 0.3821, 0.0639, 0.7372], ["N", 0.3466, 0.3725, 0.4441], ["O", 0.5133, 0.534, 0.4698], ["O", 0.8787, 0.3546, 0.4306], ["Y", 0.7015, 0.5929, 0.7431], ["O", 0.6996, 0.1094, 0.825], ["N", 0.385, 0.3787, 0.9768], ["O", 0.0005, 0.8268, 0.5386], ["O", 0.4226, 0.557, 0.8836], ["O", 0.0311, 0.1909, 0.6091], ["N", 0.8808, 0.1079, 0.5341], ["Y", 0.3202, 0.1708, 0.5067], ["Y", 0.4165, 0.0075, 0.9331], ["Y", 0.641, 0.5069, 0.5235], ["O", 0.6949, 0.7677, 0.4688], ["Y", 0.0599, 0.2406, 0.91], ["O", 0.0656, 0.4425, 0.79], ["Y", 0.8793, 0.8156, 0.6745], ["O", 0.7897, 0.4857, 0.9498], ["N", 0.8641, 0.8849, 0.9832], ["Y", 0.0298, 0.0103, 0.5774], ["Y", 0.9037, 0.0726, 0.8417], ["O", 0.28, 0.4815, 0.6245], ["N", 0.1503, 0.6939, 0.8095], ["O", 0.7205, 0.0641, 0.963], ["O", 0.2077, 0.0237, 0.5355], ["Y", 0.7749, 0.478, 0.8798], ["Y", 0.3959, 0.5134, 0.6793], ["Y", 0.0582, 0.963, 0.7557], ["Y", 0.5492, 0.8051, 0.6783], ["N", 0.0596, 0.7985, 0.7119], ["Y", 0.4, 0.3765, 0.9059], ["O", 0.233, 0.9877, 0.7903], ["O", 0.6966, 0.7896, 0.6309], ["Y", 0.3542, 0.0111, 0.5936], ["O", 0.9945, 0.4343, 0.5917], ["N", 0.4713, 0.8214, 0.9551], ["O", 0.3819, 0.8109, 0.546], ["O", 0.0201, 0.1641, 0.7952], ["N", 0.4767, 0.123, 0.5481], ["O", 0.5143, 0.5995, 0.7759], ["Y", 0.9505, 0.4633, 0.6621], ["O", 0.8962, 0.0286, 0.7168], ["Y", 0.1358, 0.514, 0.8443], ["Y", 0.8387, 0.2785, 0.5871], ["Y", 0.6992, 0.8316, 0.9311], ["O", 0.6866, 0.1752, 0.623], ["O", 0.9073, 0.9152, 0.7986], ["N", 0.1006, 0.1199, 0.9731]]}, "structure_after_r2scan": {"lattice_angstrom": [[10.88, 0.0, 0.0], [0.0, 10.88, 0.0], [0.0, 0.0, 32.51]], "sites_fractional": [["Si", 0.9795, 0.9686, 0.4139], ["Si", 0.2538, 0.2728, 0.4194], ["Si", 0.9799, 0.4721, 0.4185], ["Si", 0.286, 0.7708, 0.4223], ["Si", 0.4755, 0.9835, 0.4204], ["Si", 0.7766, 0.2553, 0.4129], ["Si", 0.4678, 0.4699, 0.4272], ["Si", 0.748, 0.7722, 0.4195], ["Si", 0.1234, 0.3784, 0.3743], ["Si", 0.3681, 0.1279, 0.3796], ["Si", 0.1342, 0.8656, 0.3783], ["Si", 0.3824, 0.6208, 0.3804], ["Si", 0.6159, 0.3694, 0.382], ["Si", 0.8812, 0.1182, 0.3715], ["Si", 0.6135, 0.878, 0.376], ["Si", 0.8642, 0.6214, 0.3816], ["Si", 0.0033, 0.2505, 0.3326], ["Si", 0.2483, 0.0007, 0.3357], ["Si", 0.9974, 0.7444, 0.3371], ["Si", 0.253, 0.5051, 0.3352], ["Si", 0.4978, 0.2464, 0.3363], ["Si", 0.7452, 0.9959, 0.3335], ["Si", 0.4981, 0.7455, 0.3347], ["Si", 0.7432, 0.496, 0.3374], ["Si", 0.125, 0.125, 0.2928], ["Si", 0.375, 0.375, 0.2928], ["Si", 0.125, 0.625, 0.2928], ["Si", 0.375, 0.875, 0.2928], ["Si", 0.625, 0.125, 0.2928], ["Si", 0.875, 0.375, 0.2928], ["Si", 0.625, 0.625, 0.2928], ["Si", 0.875, 0.875, 0.2928], ["Si", 0.0, 0.0, 0.251], ["Si", 0.25, 0.25, 0.251], ["Si", 0.0, 0.5, 0.251], ["Si", 0.25, 0.75, 0.251], ["Si", 0.5, 0.0, 0.251], ["Si", 0.75, 0.25, 0.251], ["Si", 0.5, 0.5, 0.251], ["Si", 0.75, 0.75, 0.251], ["Si", 0.125, 0.375, 0.2092], ["Si", 0.375, 0.125, 0.2092], ["Si", 0.125, 0.875, 0.2092], ["Si", 0.375, 0.625, 0.2092], ["Si", 0.625, 0.375, 0.2092], ["Si", 0.875, 0.125, 0.2092], ["Si", 0.625, 0.875, 0.2092], ["Si", 0.875, 0.625, 0.2092], ["Si", 0.0, 0.25, 0.1673], ["Si", 0.25, 0.0, 0.1673], ["Si", 0.0, 0.75, 0.1673], ["Si", 0.25, 0.5, 0.1673], ["Si", 0.5, 0.25, 0.1673], ["Si", 0.75, 0.0, 0.1673], ["Si", 0.5, 0.75, 0.1673], ["Si", 0.75, 0.5, 0.1673], ["Si", 0.125, 0.125, 0.1255], ["Si", 0.375, 0.375, 0.1255], ["Si", 0.125, 0.625, 0.1255], ["Si", 0.375, 0.875, 0.1255], ["Si", 0.625, 0.125, 0.1255], ["Si", 0.875, 0.375, 0.1255], ["Si", 0.625, 0.625, 0.1255], ["Si", 0.875, 0.875, 0.1255], ["Si", 0.9973, 0.0057, 0.0849], ["Si", 0.2511, 0.2508, 0.0848], ["Si", 0.0006, 0.4997, 0.0823], ["Si", 0.2532, 0.7454, 0.0833], ["Si", 0.4996, 0.0009, 0.0836], ["Si", 0.7461, 0.258, 0.0817], ["Si", 0.4991, 0.4991, 0.0805], ["Si", 0.7473, 0.7537, 0.083], ["Si", 0.1346, 0.3753, 0.042], ["Si", 0.3767, 0.127, 0.0411], ["Si", 0.1163, 0.8656, 0.045], ["Si", 0.3741, 0.627, 0.0377], ["Si", 0.6243, 0.3775, 0.0341], ["Si", 0.8811, 0.1373, 0.0429], ["Si", 0.6274, 0.8862, 0.041], ["Si", 0.8673, 0.6214, 0.0404], ["Si", 0.0318, 0.2306, 0.0008], ["Si", 0.2029, 0.0317, 0.0139], ["Si", 0.9641, 0.779, 0.0018], ["Si", 0.2703, 0.4756, 0.9949], ["Si", 0.4731, 0.2662, 0.9938], ["Si", 0.7765, 0.001, 0.0013], ["Si", 0.5164, 0.7497, 0.9984], ["Si", 0.7169, 0.5412, 0.9916], ["Y", 0.3451, 0.6404, 0.5879], ["O", 0.8899, 0.9694, 0.6296], ["Y", 0.6625, 0.146, 0.5125], ["O", 0.3679, 0.7101, 0.6495], ["N", 0.204, 0.5213, 0.9499], ["O", 0.5002, 0.9611, 0.6344], ["O", 0.4906, 0.3244, 0.6664], ["O", 0.178, 0.6302, 0.545], ["N", 0.7148, 0.785, 0.723], ["Y", 0.2344, 0.177, 0.8254], ["O", 0.2184, 0.3406, 0.8706], ["O", 0.7647, 0.404, 0.6459], ["O", 0.7607, 0.5743, 0.8178], ["Y", 0.2947, 0.7045, 0.9362], ["O", 0.5753, 0.5914, 0.6845], ["O", 0.6939, 0.9331, 0.5368], ["Y", 0.9986, 0.5308, 0.9569], ["Y", 0.9722, 0.1977, 0.4801], ["Y", 0.1894, 0.8219, 0.5156], ["O", 0.335, 0.0573, 0.8687], ["O", 0.9046, 0.6448, 0.6363], ["Y", 0.5155, 0.891, 0.506], ["N", 0.4154, 0.1849, 0.7932], ["O", 0.8971, 0.53, 0.728], ["O", 0.3839, 0.8636, 0.724], ["O", 0.2183, 0.7007, 0.4616], ["Y", 0.0211, 0.9456, 0.9306], ["O", 0.1757, 0.2073, 0.4573], ["O", 0.525, 0.5566, 0.5799], ["Y", 0.8224, 0.7707, 0.8372], ["O", 0.0353, 0.7326, 0.9592], ["O", 0.7008, 0.689, 0.8879], ["O", 0.0033, 0.0067, 0.4624], ["O", 0.656, 0.8516, 0.8161], ["Y", 0.7258, 0.9554, 0.756], ["O", 0.9753, 0.2887, 0.7005], ["O", 0.0351, 0.4918, 0.4646], ["Y", 0.5096, 0.9947, 0.8342], ["O", 0.8378, 0.2677, 0.8818], ["O", 0.8616, 0.907, 0.8884], ["Y", 0.2239, 0.8772, 0.8446], ["O", 0.9863, 0.3177, 0.9626], ["Y", 0.6542, 0.2479, 0.6905], ["O", 0.5708, 0.9925, 0.8984], ["Y", 0.3517, 0.7166, 0.7702], ["Y", 0.6904, 0.5902, 0.6223], ["O", 0.9816, 0.4959, 0.8893], ["O", 0.1824, 0.0422, 0.7037], ["N", 0.632, 0.6631, 0.9785], ["N", 0.3807, 0.8779, 0.4449], ["Y", 0.5147, 0.2598, 0.5988], ["Y", 0.8508, 0.8962, 0.4987], ["Y", 0.2164, 0.5039, 0.4878], ["Y", 0.5821, 0.2916, 0.8052], ["Y", 0.9712, 0.6267, 0.5728], ["O", 0.2165, 0.3489, 0.5308], ["Y", 0.0738, 0.6211, 0.7508], ["O", 0.1718, 0.9163, 0.6176], ["O", 0.5546, 0.0405, 0.4591], ["O", 0.4944, 0.1945, 0.9485], ["Y", 0.5366, 0.6715, 0.8441], ["O", 0.8679, 0.8689, 0.4257], ["N", 0.4047, 0.8163, 0.8287], ["Y", 0.6875, 0.9721, 0.6047], ["O", 0.7718, 0.184, 0.4571], ["O", 0.7846, 0.5898, 0.5584], ["O", 0.2098, 0.8734, 0.9141], ["Y", 0.1721, 0.3337, 0.5949], ["O", 0.5795, 0.3667, 0.8747], ["N", 0.6572, 0.3199, 0.5497], ["O", 0.582, 0.0781, 0.7254], ["O", 0.0515, 0.0918, 0.8824], ["Y", 0.0095, 0.1084, 0.6734], ["Y", 0.2205, 0.841, 0.6775], ["Y", 0.6611, 0.1789, 0.9065], ["O", 0.2593, 0.5862, 0.7256], ["O", 0.7083, 0.3409, 0.7528], ["Y", 0.9247, 0.3395, 0.763], ["O", 0.3202, 0.1967, 0.5943], ["Y", 0.3714, 0.0652, 0.737], ["N", 0.346, 0.3802, 0.4431], ["O", 0.5235, 0.5285, 0.4694], ["O", 0.8853, 0.355, 0.4286], ["Y", 0.6932, 0.5894, 0.7464], ["O", 0.6761, 0.1327, 0.8324], ["N", 0.3822, 0.3806, 0.9783], ["O", 0.9915, 0.8243, 0.5393], ["O", 0.3701, 0.588, 0.8834], ["O", 0.0291, 0.19, 0.6126], ["N", 0.8808, 0.126, 0.5363], ["Y", 0.3058, 0.1745, 0.5145], ["Y", 0.3928, 0.0075, 0.9308], ["Y", 0.6334, 0.5062, 0.5256], ["O", 0.705, 0.7689, 0.4679], ["Y", 0.032, 0.2837, 0.8994], ["O", 0.0663, 0.4501, 0.7938], ["Y", 0.8724, 0.8143, 0.6765], ["O", 0.7882, 0.4905, 0.9501], ["N", 0.868, 0.886, 0.9817], ["Y", 0.0226, 0.0109, 0.5784], ["Y", 0.8842, 0.0829, 0.8421], ["O", 0.2766, 0.4782, 0.6246], ["N", 0.1488, 0.7082, 0.81], ["O", 0.7291, 0.0648, 0.9585], ["O", 0.1935, 0.0232, 0.5357], ["Y", 0.7693, 0.4806, 0.8804], ["Y", 0.3891, 0.5106, 0.6792], ["Y", 0.0484, 0.9577, 0.7567], ["Y", 0.541, 0.8049, 0.679], ["N", 0.0553, 0.7957, 0.7129], ["Y", 0.3805, 0.4031, 0.908], ["O", 0.2185, 0.0033, 0.7903], ["O", 0.6908, 0.7891, 0.6328], ["Y", 0.3502, 0.992, 0.5913], ["O", 0.989, 0.4337, 0.5955], ["N", 0.4526, 0.8254, 0.9572], ["O", 0.3698, 0.8159, 0.5483], ["O", 0.9997, 0.1777, 0.7975], ["N", 0.4807, 0.08, 0.542], ["O", 0.5096, 0.595, 0.7822], ["Y", 0.9399, 0.4611, 0.6648], ["O", 0.8852, 0.0142, 0.7169], ["Y", 0.1425, 0.5313, 0.8467], ["Y", 0.8334, 0.281, 0.5877], ["Y", 0.6888, 0.8418, 0.9318], ["O", 0.687, 0.1703, 0.6254], ["O", 0.8957, 0.9247, 0.7997], ["N", 0.1107, 0.105, 0.9799]]}, "definitions": "The barrier for holes is the channel's valence edge less the insulator's, and that for electrons is the insulator's conduction edge less the channel's. By our own rule, the glass's valence edge passes over one filled level for every 20 anions, which in oxides usually puts it 0.2 to 0.7 eV under the highest, and with nitrogen can put it further. Its conduction edge passes over up to as many empty levels that are spread over fewer than ten atoms.", "run_times": ["r²SCAN and HSE06 on the channel's crystal in our DFT code (8 atoms): 26 s on 16 vCPUs (Intel Xeon).", "melt, quench and vibrations of the glass with PET-MAD, 6 runs (97 atoms): 2,168 to 2,797 s each on 4 vCPUs (AMD EPYC).", "r²SCAN relaxation of the glass in our DFT code, 6 runs (97 atoms): 116 to 589 s each on 16 vCPUs (AMD EPYC, Intel Xeon).", "levels of the glass in our DFT code, once with HSE06 and twice with dielectric-dependent PBE0, 6 runs (97 atoms): 223 to 347 s each on 16 vCPUs (AMD EPYC).", "melt and quench of the insulator on the channel with PET-MAD, 10 runs (216 atoms): 533 to 1,478 s each on 16 vCPUs (AMD EPYC, Intel Xeon).", "r²SCAN relaxation of the stack in our DFT code, 10 runs (216 atoms): 101 to 338 s each on 16 vCPUs (AMD EPYC, Intel Xeon)."]}